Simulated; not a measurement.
{"formula": "NaTl2In3Cl6", "space_group": "C2/m", "property": "Bader charges", "method": {"name": "r²SCAN+rVV10, with Bader's analysis of the density", "program": "our DFT code", "known_error": "In our tests on over 100 crystals, our DFT code's and VASP's mean charges of an element differed by 0.01 e in the median, and by about 0.3 e at most, in perchlorates, where our DFT code's match a calculation with all the electrons."}, "notes": ["A Bader charge is not an oxidation state: in a salt it's usually smaller, and in an alloy it also counts how the atoms share the space.", "Our own script averages the atoms' charges, and gives any maximum of the density on a bond between two like atoms of a non-metal or metalloid to those atoms.", "The values leave out spin–orbit coupling.", "The remaining notes are on the crystal's structure and ground state.", "Without spin–orbit coupling, the gap in r²SCAN+rVV10 of a halide of Tl or Pb is typically about 10% too narrow."], "structure": {"cell": {"a": 7.983, "b": 11.653, "c": 7.527, "beta": 103.17}, "sites": [["Na", "2a", 0, 0, 0], ["Tl", "4g", 0, 0.3499, 0], ["In", "2d", 0, 0.5, 0.5], ["In", "4h", 0, 0.1911, 0.5], ["Cl", "4i", 0.1919, 0, 0.6978], ["Cl", "8j", 0.2034, 0.1574, 0.2079]], "relaxed_in": "r²SCAN+rVV10", "starting_structure": "a calculated one from the Alexandria database"}, "values": {"mean_charges_e": {"Na": 0.88, "Tl": 0.7, "In": 0.76, "Cl": -0.76}, "mean_basin_volumes_Å3": {"Na": 9.2, "Tl": 29.7, "In": 28.7, "Cl": 31.0}}, "ground_state": {"method": "r²SCAN+rVV10", "program": "our DFT code", "energy_above_hull_meV_per_atom": 67, "magnetic_order": "none"}, "run_times": {"this_property": ["Our DFT code, r²SCAN+rVV10 single point with Bader charges (12 atoms, 135 k-points): 12 s on 16 vCPUs (Intel Xeon)."]}}